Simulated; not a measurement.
{"formula": "FeInTeO6", "space_group": "P4_2nm", "property": "Bader charges", "method": {"name": "r²SCAN+U (U = 2.5 eV on Fe), with Bader's analysis of the density", "program": "our DFT code", "known_error": "In our tests on over 100 crystals, our DFT code's and VASP's mean charges of an element differed by 0.01 e in the median, and by about 0.3 e at most, in perchlorates, where our DFT code's match a calculation with all the electrons."}, "notes": ["A Bader charge is not an oxidation state: in a salt it's usually smaller, and in an alloy it also counts how the atoms share the space.", "Our own script averages the atoms' charges, and gives any maximum of the density on a bond between two like atoms of a non-metal or metalloid to those atoms.", "The values leave out spin–orbit coupling.", "The remaining notes are on the crystal's structure and ground state.", "In our tests on oxides, the gap in r²SCAN with a U missed measured ones by 0.5 eV on average, and was about as often too wide as too narrow.", "r²SCAN+U can choose the wrong magnetic order, or give one to a crystal that really has none."], "values": {"mean_charges_e": {"Fe": 2.0, "In": 2.05, "Te": 3.46, "O": -1.25}, "mean_basin_volumes_Å3": {"Fe": 7.8, "In": 11.2, "Te": 8.6, "O": 12.8}}, "structure": {"cell": {"a": 4.716, "c": 9.378}, "sites": [["Fe", "2a", 0, 0, 0], ["In", "2a", 0, 0, 0.3302], ["Te", "2a", 0, 0, 0.6645], ["O", "4c", 0.182, 0.182, 0.8249], ["O", "4c", 0.1966, 0.1966, 0.5135], ["O", "4c", 0.2101, 0.2101, 0.1571]], "relaxed_in": "r²SCAN+U (U = 2.5 eV on Fe)", "starting_structure": "a calculated one from the Alexandria database"}, "ground_state": {"method": "r²SCAN+U", "program": "our DFT code", "energy_above_hull_meV_per_atom": 25, "magnetic_order": "antiferromagnetic"}, "run_times": {"this_property": ["Our DFT code, r²SCAN+U single point with Bader charges (36 atoms, 96 k-points, spin-polarised): 93 s on 16 vCPUs (AMD EPYC)."]}}